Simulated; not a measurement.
{"formula": "CsTaSiS5", "space_group": "P-1", "property": "spin–orbit splittings at the band edges", "method": {"name": "r²SCAN with spin–orbit coupling", "program": "dft", "known_error": "In our tests on 11 semiconductors with no atom heavier than tellurium, r²SCAN's split-off energies were typically 5% under the measured ones (in Carrier and Wei, arXiv:cond-mat/0403409), while its gaps are usually too narrow, and its spin splittings have had only one test against measurement (Sakano et al., arXiv:1205.3005)."}, "notes": ["The bands, and so the gap, were made self-consistent with spin–orbit coupling, with no atom moved.", "The crystal has an inversion, which with time reversal keeps every level twofold, so no band's spins are split.", "The remaining notes are on the crystal's structure and ground state.", "The gap in r²SCAN+rVV10 is typically 20 to 30% too narrow, by our tests."], "structure": {"cell": {"a": 6.984, "b": 7.14, "c": 9.317, "alpha": 113.43, "beta": 90, "gamma": 106.1}, "sites": [["Cs", "2i", 0.0948, 0.3217, 0.1793], ["Ta", "2i", 0.2611, 0.0326, 0.5052], ["Si", "2i", 0.4796, 0.9275, 0.123], ["S", "2i", 0.0682, 0.2607, 0.5337], ["S", "2i", 0.2019, 0.8503, 0.2073], ["S", "2i", 0.2901, 0.1585, 0.7972], ["S", "2i", 0.4275, 0.7534, 0.8687], ["S", "2i", 0.4249, 0.755, 0.5044]], "relaxed_in": "r²SCAN+rVV10", "starting_structure": "a calculated one from the Open Quantum Materials Database"}, "values": {"r²SCAN_gap_without_the_coupling_eV": 1.19, "r²SCAN_gap_with_the_coupling_eV": 1.18, "valence_top_at": "Γ", "conduction_bottom_at": "Γ", "valence_spin_splitting_meV": 0, "valence_spin_splitting_coefficient_α_eV_Å": 0, "conduction_spin_splitting_meV": 0, "conduction_spin_splitting_coefficient_α_eV_Å": 0}, "ground_state": {"method": "r²SCAN+rVV10", "program": "dft", "energy_above_hull_meV_per_atom": 0, "magnetic_order": "none"}, "notes_on_the_results": {"notes": ["Without the coupling, neither edge is a threefold level that lies clear of the other bands, so no split-off energy is given."]}, "run_times": {"this_property": ["r²SCAN single point, 2 runs (16 atoms): 11 s (24 k-points) and 2.3 min (112 k-points) on 4 vCPUs.", "r²SCAN single point with band energies, 2 runs (16 atoms, 24 k-points): 8 s (bands at 7 k-points) and 38 s (bands at 104 k-points) on 4 vCPUs.", "r²SCAN+SOC single point with band energies (16 atoms, 24 k-points, with a search for the band edges over many further k-points): 24 s on 16 vCPUs (Intel Xeon).", "Together these used 19 vCPU-minutes."]}}